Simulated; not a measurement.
{"formula": "Ba6Sb2PCl3", "space_group": "C2/m", "property": "Mössbauer parameters", "of": {"nucleus": "121Sb"}, "method": {"name": "r²SCAN+rVV10", "program": "dft", "known_error": "In our tests its isomer shifts missed 16 measured ones by 0.5 mm/s on average, and its quadrupole couplings missed 83 measured ones of various elements, three of them Sb's, by 10% in the median."}, "notes": ["The parameters are for atoms at rest. Velocities are for the γ ray of 37.13 keV. The coupling is eQVzz, for the ground level's tabulated quadrupole moment Q of −543 mb (Stone, IAEA, INDC(NDS)-0833, 2021).", "The isomer shift is against InSb, from the density at the nucleus by a straight line that is fitted to the measured shifts of 16 sites. In our tests that line put InSb itself at +0.47 mm/s, and not at zero. How well it ranks similar crystals hasn't been tested.", "Spin–orbit coupling is left out, which can move the gradients at and beside Sb. In our tests it moved some heavy elements' by next to nothing, and Bi's in Bi₂Se₃ by over half.", "The remaining notes are on the crystal's structure and ground state.", "Without spin–orbit coupling, a narrow gap in r²SCAN+rVV10 of a compound of Sb, Te, Hg or Tl can be too wide as well as too narrow."], "structure": {"cell": {"a": 8.433, "b": 14.608, "c": 7.88, "beta": 110.92}, "sites": [["Ba", "4i", 0.2377, 0, 0.7639], ["Ba", "8j", 0.2393, 0.1585, 0.2423], ["Sb", "4g", 0, 0.3325, 0], ["P", "2a", 0, 0, 0], ["Cl", "2d", 0, 0.5, 0.5], ["Cl", "4h", 0, 0.1643, 0.5]], "relaxed_in": "r²SCAN+rVV10", "starting_structure": "a calculated one from the Alexandria database"}, "values": {"sites": {"Sb": {"isomer_shift_mm_per_s": 1.17, "quadrupole_coupling_mm_per_s": -2.84, "Vzz_1e21_V_per_m2": 6.48, "asymmetry": 0.03, "Vzz_axis": "at 59° to its shortest bond (to Ba)"}}}, "ground_state": {"method": "r²SCAN+rVV10", "program": "dft", "energy_above_hull_meV_per_atom": 59, "magnetic_order": "none"}, "notes_on_the_results": {"notes": ["By Löwdin's projections, Sb's valence shell holds 1.50 s and 4.03 p electrons, of which the p orbital along the axis of Vzz holds 1.35 electrons, and the two across it 1.34 each on average. These counts move charge from anions to cations, so they compare only between sites with like neighbours, and to about 0.03 electron. In our tests an imbalance of under 0.2 electron followed the gradient poorly. In a few test crystals an s electron was worth about −19 mm/s of shift, and a p electron +1."]}, "run_times": {"this_property": ["r²SCAN+rVV10 single point with electric field gradients (12 atoms, 96 k-points): 19 s on 16 vCPUs (Intel Xeon).", "r²SCAN+rVV10 single point (12 atoms, 96 k-points): 25 s on 16 vCPUs (Intel Xeon).", "Together these used 12 vCPU-minutes."]}}